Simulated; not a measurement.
{"formula": "Sc8PdZn2", "space_group": "C2/m", "property": "plasma frequency and Fermi velocity", "method": {"name": "r²SCAN", "program": "The DFT code and BoltzTraP2 26.3.1", "known_error": "In our tests on 28 metals, its plasma frequencies missed the measured ones by 13% in the median and were mostly too high, most of all in the magnets Fe and FeSn, at 1.7 and 2.6 times the measured."}, "notes": ["BoltzTraP2 interpolated the bands from 684 irreducible k-points. The sums over the Fermi surface are at 300 K, without spin–orbit coupling. The plasma frequency is Drude's, unscreened. All electrons are taken to have one mean free path λ, which isn't calculated. Correlations that make electrons heavier are left out.", "These are the figures of the magnetic order that is given, and can change much with that order."], "caution": "The crystal's structure or ground state is in some doubt; see the notes after the results.", "structure": {"cell": {"a": 16.216, "b": 4.802, "c": 6.405, "beta": 110.37}, "sites": [["Sc", "4i", 0.0922, 0, 0.4485], ["Sc", "4i", 0.1653, 0, 0.9675], ["Sc", "4i", 0.3034, 0, 0.6975], ["Sc", "4i", 0.476, 0, 0.2207], ["Pd", "2a", 0, 0, 0], ["Zn", "4i", 0.3212, 0, 0.2977]], "relaxed_in": "r²SCAN", "starting_structure": "a calculated one from the Alexandria database"}, "values": {"plasma_frequency_eV": 1.87, "rms_fermi_velocity_1e5_m_per_s": 1.87, "resistivity_times_mean_free_path_1e-16_ohm_m2": 28.0, "lowest_plasma_frequency_eV": 1.67, "highest_plasma_frequency_eV": 2.17, "resistivity_times_mean_free_path_along_best_axis_1e-16_ohm_m2": 21.9, "resistivity_times_mean_free_path_along_worst_axis_1e-16_ohm_m2": 33.7, "spin_polarisation_of_current_percent": -4}, "ground_state": {"method": "r²SCAN", "program": "dft", "energy_above_hull_meV_per_atom": 65, "magnetic_order": "ferromagnetic"}, "notes_on_the_results": {"notes": ["The plasma frequency is 2.17 eV at 23° from [10−1], 1.73 at 26° from [101] and 1.67 along b, with a root mean square of 1.87.", "The resistivity times λ is 21.9 × 10⁻¹⁶ Ω m² at 14° from [10−1], 31.7 at 32° from the normal to the ab plane and 33.7 along b, with a harmonic mean of 28.0.", "The mean plasma frequency is 1.30 eV for the majority spin and 1.35 eV for the minority spin, which add in squares. In these sums the two spins have 0.39 and 0.42 states per eV and atom, with root-mean-square velocities of 1.87 and 1.87 × 10⁵ m/s. With one relaxation time, the current's spin polarisation is 4%, in favour of the minority spin.", "The remaining notes are on the crystal's structure and ground state.", "DFT often gives a metal weak moments that the real one lacks, so this one's may not be real."]}, "run_times": {"this_property": ["r²SCAN single point with band energies, 5 runs (11 atoms, 384 k-points, spin-polarised): from 47 s (bands at 94 k-points) to 75 s (bands at 320 k-points) on 16 vCPUs (AMD EPYC), summing to 5.3 min.", "BoltzTraP2, band interpolation and Boltzmann transport, 3 runs (11 atoms, 14 bands): from 5 s (94 irreducible k-points) to 6 s (684 irreducible k-points) on 4 vCPUs (AMD EPYC), summing to 16 s.", "Together these used 86 vCPU-minutes."]}}